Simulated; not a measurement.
{"title": "Ge₂H₆(g) → GeH₃* + GeH₃*, at the two atoms of one dimer (bare Ge and bare Si) on otherwise H-covered Ge(001)-2×1", "sort": "dissociative adsorption", "process": "epitaxy on Ge from the vapour, or its doping, pretreatment or contamination", "equation": "Ge₂H₆(g) → GeH₃* + GeH₃*", "surface": "H-covered Ge(001)-2×1: rows of dimers, eight to a cell. Each dangling bond bears H, except at the reacting site. The site is the two atoms of one dimer (Ge and Si), which are bare. What it costs to uncover a site isn't counted. In the equation, * marks a group on the surface.", "molecules": ["digermane"], "series": [{"series": "dissociative adsorption, as the site's atoms change (reaction: Ge₂H₆(g) → GeH₃* + GeH₃*; crystal: Ge; face: (001)-2×1; cover of the other sites: H; site: the two atoms of one dimer)", "what_changes": "the site's atoms", "here": "at the two atoms of one dimer (bare Ge and bare Si)"}, {"series": "dissociative adsorption, as the reaction changes (crystal: Ge; face: (001)-2×1; cover of the other sites: H; at the two atoms of one dimer (bare Ge and bare Si))", "what_changes": "the reaction", "here": "Ge₂H₆(g) → GeH₃* + GeH₃*"}], "method": {"slab": "The slab has 7 atomic layers, and was built at the bulk's r²SCAN+rVV10 lattice constants. Its lowest two layers are held, as is the underside's ending of H. The top's reconstruction and cover were chosen, and weren't tested against others. For this record DFT relaxed all but the 64 held atoms of the slab's 158 (Ge₁₁₁SiH₄₆), in a periodic cell of 16.00 by 16.00 Å at 90° (2.56 nm²) that is 27.5 Å high.", "dft": "Plane-wave PAW DFT in our DFT code, with a cutoff of 510 eV (around which the plane waves fade out), the single k-point (0.25, 0.25), Gaussian smearing of 0.02 eV and a dipole correction. Each gas is one molecule in a box, at the same cutoff. Structures were converged on r²SCAN+rVV10's own forces, to 0.03 eV/Å unless a doubt says otherwise, by our optimiser, in which a learned potential only chooses the next point. Each energy is then a single point with a search for lower electronic states, magnetic ones included. The values in HSE06-D3(BJ), rev-vdW-DF2 and RPBE are such single points on r²SCAN+rVV10's structures, and not those methods' own minima or saddles. RPBE has no dispersion term, so can put a state that dispersion binds, as it does a large adsorbed molecule, far too high.", "search": "Paths were searched with the potential PET-MAD (PET-MAD-S 1.6, learned from r²SCAN without spin), with D3(BJ) added. From 2 choices of reacting atoms it relaxed 96 poses with the bonds half made, tried to climb from 16 of them to saddles, and drove the bonds from 10 other starts, and found 10 paths, repeats included. The choices were of these sorts: GeH₃ goes to the Ge atom and GeH₃ to the Si atom; GeH₃ goes to the Si atom and GeH₃ to the Ge atom. 2 of the lowest paths were then tried in DFT. The record gives one that runs downhill from the gas if there is one, and otherwise the lowest, preferring those without side reactions. Each saddle has a negative curvature in DFT, and was followed down on both sides. A lower path, or another reaction altogether, may exist. Any barrier between the gas and the path's start wasn't searched for in DFT.", "clusters": "A value “on a cluster” is the slab's in HSE06-D3(BJ), plus the named method's less HSE06-D3(BJ)'s on H18Ge10Si, which is cut from each structure around the reacting atoms, with H on its 12 cut bonds. A gas is its own cluster. Those runs are our DFT code's, all-electron and scalar-relativistic, with the functionals in x2c-TZVPPall with added diffuse functions, and with no counterpoise correction. Whatever the cluster leaves out, such as most of a molecule's binding by dispersion, stays the hybrid's. As a test of the cut, the change from r²SCAN+rVV10 to HSE06-D3(BJ) in the barrier differs by 0.07 eV between cluster and slab, or 9% of that value.", "zero_point_terms": "They are harmonic, from the vibrations of 14 atoms at and around the reacting bonds, with all the others held. Each is for r²SCAN+rVV10's own states, and needn't suit a method whose value is between others.", "warnings": "The optimiser's points go through the program's interface for dynamics, which can warn of a trajectory's energy whenever the search jumps to an unrelated structure. A real change of electronic state at a given structure shows against its single point, and is then listed as a doubt."}, "known_errors": ["This sort of step missed our check against measurements. Against 3 measured activation energies of hydrides' and HCl's sticking on Si(001) and Ge(001), with zero-point terms added and the lowest of our mechanisms for each, r²SCAN+rVV10 was off by 0.33 eV on average (98% of their mean size), and too low in each. On the same structures the error was 0.26 eV (77%) in HSE06-D3(BJ), 0.21 eV (62%) in rev-vdW-DF2, 0.19 eV (57%) in RPBE. An apparent activation energy of sticking is only a rough measure of the saddle's energy from the gas.", "In 94 random steps of this kind, a second search with two to four times the tries found a path more than 0.1 eV lower, or one with no barrier, in 6, where barriers averaged 1.0 eV. Six slower ones hadn't ended, and neither search can find a mechanism that wasn't among its routes.", "On our structures, mostly of non-metals, VASP's single points repeated 133 of r²SCAN+rVV10's barriers to 0.008 eV on average (1% of their mean size), and 159 reaction energies to 0.012 eV (1%). A finer k-mesh moved such values by under 0.01 eV on average (under 1%), and by 0.17 eV at most.", "Energies are electronic ones, extrapolated to no smearing, with no zero-point, thermal or entropy terms and no spin–orbit coupling. They hold for this slab and coverage, and the slab's size wasn't varied for this case."], "doubts": ["Some of these results are doubtful; see the notes after them."], "reacting_bonds": {"site_and_mechanism": "GeH₃ goes to the Ge atom and GeH₃ to the Si atom", "bonds_to_form": ["Ge159–Ge11", "Ge160–Si12"], "bonds_to_break": ["Ge159–Ge160"]}, "outcome": "One saddle was found on the path.", "values": [{"quantity": "barrier", "definition": "The energy of the saddle less that of the adsorbed complex. The path itself starts 0.06 eV above the latter, and no barrier between those two was calculated.", "eV": {"r²SCAN+rVV10": 0.8, "HSE06-D3(BJ)": 0.86, "rev-vdW-DF2": 0.8, "RPBE": 0.65, "ωB97M-V on a cluster": 1.02}, "agreement": "The slab's 3 methods with dispersion span 0.06 eV, or 7% of r²SCAN+rVV10's value.", "zero_point_term_to_add_eV": {"r²SCAN+rVV10": -0.05}}, {"quantity": "saddle's energy from the gas", "definition": "The energy of the saddle less that of the reactants apart. It's negative where the saddle lies below the gas's level.", "eV": {"r²SCAN+rVV10": 0.2, "HSE06-D3(BJ)": 0.07, "rev-vdW-DF2": 0.26, "RPBE": 0.84, "ωB97M-V on a cluster": 0.3}, "agreement": "The slab's 3 methods with dispersion agree on the sign, and span 0.19 eV, or 95% of r²SCAN+rVV10's value. RPBE, without dispersion, has the same sign as r²SCAN+rVV10.", "zero_point_term_to_add_eV": {"r²SCAN+rVV10": -0.03}}, {"quantity": "reverse barrier, with further reactions", "definition": "The energy of the saddle less that of the path's end. It isn't that of the equation as written, since other bonds have changed too (in the path's end, Si12–H162 formed).", "eV": {"r²SCAN+rVV10": 1.21, "HSE06-D3(BJ)": 1.27, "rev-vdW-DF2": 1.12, "RPBE": 1.03, "ωB97M-V on a cluster": 1.46}, "agreement": "The slab's 3 methods with dispersion span 0.15 eV, or 12% of r²SCAN+rVV10's value.", "zero_point_term_to_add_eV": {"r²SCAN+rVV10": -0.01}}, {"quantity": "largest rise", "definition": "Each method's own largest rise from one state to a later one, between the reactants and the products, among the states that it calculated. In r²SCAN+rVV10 it's from the adsorbed complex to the saddle.", "eV": {"r²SCAN+rVV10": 0.8, "HSE06-D3(BJ)": 0.86, "rev-vdW-DF2": 0.8, "RPBE": 0.84, "ωB97M-V on a cluster": 1.02}, "agreement": "The slab's 3 methods with dispersion span 0.06 eV, or 7% of r²SCAN+rVV10's value.", "zero_point_term_to_add_eV": {"r²SCAN+rVV10": -0.05}}, {"quantity": "adsorption energy", "definition": "The energy of the adsorbed complex less that of the reactants apart. It's negative where the gas binds, before it reacts. Only places near the reacting sites were searched.", "eV": {"r²SCAN+rVV10": -0.61, "HSE06-D3(BJ)": -0.79, "rev-vdW-DF2": -0.55, "RPBE": 0.19, "ωB97M-V on a cluster": -0.72}, "agreement": "The slab's 3 methods with dispersion agree on the sign, and span 0.24 eV, or 39% of r²SCAN+rVV10's value. RPBE, without dispersion, has the opposite sign to r²SCAN+rVV10.", "zero_point_term_to_add_eV": {"r²SCAN+rVV10": 0.01}}, {"quantity": "reaction energy, with further reactions", "definition": "The energy of the path's end less that of the reactants apart. It's negative where the step releases energy. The product is the minimum in which this path ends, and may not be the lowest. It isn't that of the equation as written, since other bonds have changed too (in the path's end, Si12–H162 formed).", "eV": {"r²SCAN+rVV10": -1.02, "HSE06-D3(BJ)": -1.2, "rev-vdW-DF2": -0.86, "RPBE": -0.19, "ωB97M-V on a cluster": -1.16}, "agreement": "The slab's 3 methods with dispersion agree on the sign, and span 0.34 eV, or 33% of r²SCAN+rVV10's value. RPBE, without dispersion, has the same sign as r²SCAN+rVV10.", "zero_point_term_to_add_eV": {"r²SCAN+rVV10": -0.03}}, {"quantity": "reaction energy to the lowest product found", "definition": "The same equation's energy, to the lowest product of a separate search over sites and conformers, which a learned potential proposed and DFT relaxed. No path to that product was calculated. This case's series take this value. Its route or site, before it relaxed: GeH₃ goes to the Si atom and GeH₃ to the Ge atom. In it Ge11 is bonded to Ge160, Si12, Ge27 and Ge23; Si12 is bonded to Ge159, Ge24, Ge28 and Ge11; Ge159 is bonded to H166, H164, H165 and Si12; Ge160 is bonded to H161, H162, H163 and Ge11.", "eV": {"r²SCAN+rVV10": -2.35, "HSE06-D3(BJ)": -2.56, "rev-vdW-DF2": -2.01, "RPBE": -1.45}, "agreement": "The slab's 3 methods with dispersion agree on the sign, and span 0.55 eV, or 23% of r²SCAN+rVV10's value. RPBE, without dispersion, has the same sign as r²SCAN+rVV10."}], "rate_constants": {"about": "log₁₀ of rates in s⁻¹ over one saddle at one site, by harmonic transition-state theory. Each takes its method's energies, and r²SCAN+rVV10's quantum vibrations of the atoms that the zero-point terms cover, with those under 50 cm⁻¹ raised to that. The spread is that of the methods with dispersion. It isn't the whole error, since tunnelling, other paths, anharmonic motion and the other atoms' entropy are left out. None is given where a barrier is too low for the theory, or from a molecule that the method binds by under 3kT. They haven't been checked against measurements, and aren't rates of growth or etching.", "tables": [{"of": "From the gas over the saddle. It's for a free site and an ideal gas at 1 Torr, and holds while adsorbed molecules mostly desorb again. None is given where they would mostly fill the site.", "rates": [{"celsius": 300, "log10_per_second": {"r²SCAN+rVV10": -0.7, "HSE06-D3(BJ)": 0.4, "rev-vdW-DF2": -1.2, "RPBE": -6.3, "ωB97M-V on a cluster": -1.6}, "spread_in_decades": 2.0}, {"celsius": 400, "log10_per_second": {"r²SCAN+rVV10": -0.4, "HSE06-D3(BJ)": 0.6, "rev-vdW-DF2": -0.8, "RPBE": -5.2, "ωB97M-V on a cluster": -1.2}, "spread_in_decades": 1.8}, {"celsius": 500, "log10_per_second": {"r²SCAN+rVV10": -0.1, "HSE06-D3(BJ)": 0.7, "rev-vdW-DF2": -0.5, "RPBE": -4.3, "ωB97M-V on a cluster": -0.8}, "spread_in_decades": 1.5}]}, {"of": "From the adsorbed complex over the saddle. The molecule can desorb instead, so this doesn't rank gases by how readily they react.", "rates": [{"celsius": 300, "log10_per_second": {"r²SCAN+rVV10": 5.7, "HSE06-D3(BJ)": 5.2, "rev-vdW-DF2": 5.6, "RPBE": null, "ωB97M-V on a cluster": 3.8}, "spread_in_decades": 1.9}, {"celsius": 400, "log10_per_second": {"r²SCAN+rVV10": 6.6, "HSE06-D3(BJ)": 6.2, "rev-vdW-DF2": 6.6, "RPBE": null, "ωB97M-V on a cluster": 5.0}, "spread_in_decades": 1.6}, {"celsius": 500, "log10_per_second": {"r²SCAN+rVV10": 7.4, "HSE06-D3(BJ)": 7.0, "rev-vdW-DF2": 7.4, "RPBE": null, "ωB97M-V on a cluster": 6.0}, "spread_in_decades": 1.4}]}]}, "states": {"about": "All of these are r²SCAN+rVV10's, unless a key names another method. An atom's number is its place in the cell, and a bonded neighbour is any atom within about 1.3 times the sum of the covalent radii, which at a saddle can be a mere contact. Energies count from the surface before the step, with any arriving gas far away. An imaginary wavenumber is from DFT's curvature along a direction that the optimiser's model gave, so its size is a lower limit. Stiff vibrations are the harmonic ones above 1300 cm⁻¹, of the atoms around the reacting bonds alone. Bader's charges are left out where their basins were doubtful, and on a slab with covalent bonds between like atoms, where their signs can mislead. Löwdin's are on another scale, and are too positive by the electrons that their orbitals miss, as their mean shows. A slab's gap and edges are those of the whole thin slab at its k-points, surface states and underside included, so they aren't the material's own. Those points omit Γ, so they can overstate even the slab's gap, and serve only to compare states. Where a molecule has no bound empty level, its LUMO is a state of its box. The dipole is the whole cell's, and is positive where its positive end is on top.", "in_order": [{"state": "the surface before the step", "is": "a minimum", "bonded_neighbours_Å": {"Ge11": "Si12 2.42, Ge23 2.52, Ge27 2.52", "Si12": "Ge28 2.38, Ge24 2.38, Ge11 2.42"}, "loewdin_charges_e": {"Ge11": -0.14, "Si12": 0.28, "mean of all atoms": 0.03}, "gap_eV": {"r²SCAN+rVV10": 1.11, "HSE06-D3(BJ)": 1.48}, "band_edges_from_the_vacuum_eV": {"r²SCAN+rVV10": {"highest_filled": -5.08, "lowest_empty": -3.97}, "HSE06-D3(BJ)": {"highest_filled": -5.24, "lowest_empty": -3.75}}, "dipole_e_Å": 0.13}, {"state": "the arriving gas", "is": "a molecule of Ge₂H₆", "lengths_Å": {"Ge159–Ge160": 2.4}, "stiff_vibrations_per_cm": [2136, 2141, 2145, 2146, 2155, 2156], "bonded_neighbours_Å": {"Ge159": "H166 1.52, H165 1.52, H164 1.52, Ge160 2.40", "Ge160": "H162 1.52, H163 1.52, H161 1.52, Ge159 2.40"}, "loewdin_charges_e": {"Ge159": 0.28, "Ge160": 0.28, "mean of all atoms": 0.04}, "homo_lumo_gap_eV": {"r²SCAN+rVV10": 6.99, "HSE06-D3(BJ)": 7.16}}, {"state": "the adsorbed complex", "is": "a minimum off the path, the lowest that was found with the gas whole, which may lie at another site", "energy_eV": -0.61, "lengths_Å": {"Ge159–Ge160": 2.4, "H164–Si12": 1.77, "Ge159–Si12": 3.19}, "stiff_vibrations_per_cm": [1714, 2132, 2148, 2157, 2168, 2173], "bonded_neighbours_Å": {"Si12": "H164 1.77, Ge28 2.40, Ge24 2.40, Ge11 2.49", "Ge159": "H166 1.52, H165 1.52, H164 1.61, Ge160 2.40", "Ge160": "H163 1.52, H162 1.52, H161 1.52, Ge159 2.40", "H164": "Ge159 1.61, Si12 1.77"}, "loewdin_charges_e": {"Si12": 0.27, "Ge159": 0.39, "Ge160": 0.29, "H164": -0.06, "mean of all atoms": 0.03}, "gap_eV": {"r²SCAN+rVV10": 1.42, "HSE06-D3(BJ)": 1.82}, "dipole_e_Å": 0.53, "other_bonds_since_the_reactants": "Si12–H164 formed"}, {"state": "the path's start", "is": "a minimum", "energy_eV": -0.54, "lengths_Å": {"Ge159–Ge11": 3.88, "Ge160–Si12": 3.07, "Ge159–Ge160": 2.41}, "other_bonds_since_the_reactants": "Si12–H162 formed"}, {"state": "the saddle", "is": "a saddle", "energy_eV": 0.2, "lengths_Å": {"Ge159–Ge11": 2.79, "Ge160–Si12": 2.93, "Ge159–Ge160": 2.63}, "angles_deg": {"Ge160–Ge159–Ge11": 76, "Ge159–Ge160–Si12": 96}, "imaginary_wavenumber_per_cm": 218, "stiff_vibrations_per_cm": [1602, 1929, 1968, 2024, 2032, 2124], "bonded_neighbours_Å": {"Ge11": "Si12 2.45, Ge27 2.48, Ge23 2.49, Ge159 2.79", "Si12": "H162 1.64, Ge24 2.40, Ge28 2.40, Ge11 2.45, Ge160 2.93", "Ge159": "H164 1.53, H166 1.55, H165 1.55, Ge160 2.63, Ge11 2.79", "Ge160": "H161 1.55, H163 1.56, H162 1.72, Ge159 2.63, Si12 2.93"}, "loewdin_charges_e": {"Ge11": -0.12, "Si12": 0.26, "Ge159": 0.3, "Ge160": 0.29, "mean of all atoms": 0.03}, "gap_eV": {"r²SCAN+rVV10": 1.52, "HSE06-D3(BJ)": 1.9}, "dipole_e_Å": 0.26, "other_bonds_since_the_reactants": "Si12–H162 formed"}, {"state": "the path's end", "is": "a minimum", "energy_eV": -1.02, "lengths_Å": {"Ge159–Ge11": 2.42, "Ge160–Si12": 2.81, "Ge159–Ge160": 4.24}, "stiff_vibrations_per_cm": [1496, 1873, 1892, 2118, 2134, 2143], "bonded_neighbours_Å": {"Ge11": "Ge159 2.42, Ge27 2.45, Ge23 2.46, Si12 2.45", "Si12": "H162 1.66, Ge24 2.41, Ge28 2.42, Ge11 2.45, Ge160 2.81", "Ge159": "H164 1.52, H165 1.53, H166 1.53, Ge11 2.42", "Ge160": "H163 1.58, H161 1.59, H162 1.70, Si12 2.81"}, "loewdin_charges_e": {"Ge11": -0.02, "Si12": 0.31, "Ge159": 0.27, "Ge160": 0.07, "mean of all atoms": 0.03}, "gap_eV": {"r²SCAN+rVV10": 1.77, "HSE06-D3(BJ)": 2.16}, "dipole_e_Å": 0.1, "other_bonds_since_the_reactants": "Si12–H162 formed"}]}, "structures": {"about": "Positions in Å of the reacting groups and the atoms that hold them, with the vacuum along +z. The slab is periodic in its plane, so two bonded atoms may be printed a cell apart. The minima and saddles are r²SCAN+rVV10's.", "the path's start": "Ge11 8.60 8.00 15.73; Si12 10.99 8.00 15.03; Ge23 8.13 6.11 14.13; Ge24 11.88 5.99 14.06; Ge27 8.13 9.89 14.13; Ge28 11.88 10.01 14.06; Ge159 10.17 9.37 19.00; Ge160 11.54 7.65 18.03; H161 10.91 6.28 17.84; H162 11.91 8.14 16.53; H163 12.96 7.51 18.59; H164 8.92 8.73 19.58; H165 10.98 10.03 20.10; H166 9.82 10.38 17.92", "the saddle": "Ge11 8.70 8.00 15.53; Si12 11.12 8.01 15.10; Ge23 8.12 6.05 14.10; Ge24 11.89 5.98 14.08; Ge27 8.12 9.95 14.10; Ge28 11.88 10.02 14.05; Ge159 8.49 8.71 18.22; Ge160 10.91 7.69 18.00; H161 10.75 6.21 17.58; H162 11.75 8.21 16.59; H163 12.24 7.73 18.82; H164 7.86 7.45 18.80; H165 8.98 9.59 19.39; H166 7.39 9.62 17.63", "the path's end": "Ge11 8.77 8.01 15.34; Si12 11.22 7.98 15.27; Ge23 8.13 6.01 14.07; Ge24 11.89 6.01 14.07; Ge27 8.12 10.00 14.05; Ge28 11.88 9.97 14.06; Ge159 7.94 8.07 17.60; Ge160 12.11 7.40 17.87; H161 11.00 6.45 17.24; H162 11.69 8.60 16.74; H163 13.25 6.85 16.92; H164 8.07 6.71 18.27; H165 8.70 9.11 18.42; H166 6.46 8.46 17.56"}, "notes_on_the_results": {"doubts": ["At the path's end one of a fragment's own H atoms bridges to its site. The equation's product has no such bridge, and the way on to it wasn't calculated.", "By the path's end, Si12–H162 formed too. The equation doesn't show that, and the energies include it."]}, "run_times": ["relaxations with the learned potential PET-MAD and D3(BJ) (158 atoms): 51 s on 8 vCPUs (AMD EPYC).", "r²SCAN+rVV10 relaxation in our DFT code, with the learned potential PET-MAD choosing the steps, 8 runs (158 to 166 atoms): 195 to 387 s each on 16 vCPUs (AMD EPYC, Intel Xeon).", "r²SCAN+rVV10 single point in our DFT code, with a search for lower electronic states, 11 runs (158 to 166 atoms): 256 to 1,430 s each on 16 vCPUs (AMD EPYC, Intel Xeon).", "search for the step's paths with the learned potential PET-MAD and D3(BJ) (166 atoms): 3,815 s on 16 vCPUs (AMD EPYC).", "r²SCAN+rVV10 relaxation of a molecule in our DFT code, with the learned potential PET-MAD choosing the steps (8 atoms): 21 s on 8 vCPUs (AMD EPYC).", "r²SCAN+rVV10 single point of a molecule in our DFT code, with a search for lower electronic states (8 atoms): 20 s on 8 vCPUs (AMD EPYC).", "r²SCAN+rVV10 search for saddles and their ends in our DFT code, with the learned potential PET-MAD choosing the steps (166 atoms): 1,945 s on 16 vCPUs (AMD EPYC).", "rev-vdW-DF2 single point of a molecule in our DFT code, with a search for lower electronic states (8 atoms): 14 s on 8 vCPUs (AMD EPYC).", "RPBE single point of a molecule in our DFT code, with a search for lower electronic states (8 atoms): 6 s on 8 vCPUs (AMD EPYC).", "HSE06-D3(BJ) single point of a molecule in our DFT code, with a search for lower electronic states (8 atoms): 18 s on 8 vCPUs (AMD EPYC).", "rev-vdW-DF2 single point in our DFT code, with a search for lower electronic states, 2 runs (158 to 166 atoms): 185 to 187 s each on 16 vCPUs (AMD EPYC).", "RPBE single point in our DFT code, with a search for lower electronic states, 2 runs (158 to 166 atoms): 183 to 304 s each on 16 vCPUs (Intel Xeon).", "a run of our DFT code that needed more memory, 2 runs (158 to 166 atoms): 456 to 569 s each on 16 vCPUs (AMD EPYC).", "HSE06-D3(BJ) single point in our DFT code, with a search for lower electronic states, 2 runs (158 to 166 atoms): 42 to 47 s each on one H100.", "rev-vdW-DF2 single points on 3 structures in our DFT code, with a search for lower electronic states (166 atoms): 1,470 s on 16 vCPUs (Intel Xeon).", "RPBE single points on 3 structures in our DFT code, with a search for lower electronic states (166 atoms): 506 s on 16 vCPUs (AMD EPYC).", "HSE06-D3(BJ) single points on 3 structures in our DFT code, with a search for lower electronic states (166 atoms): 119 s on one H100.", "r²SCAN+rVV10 force constants by finite differences in our DFT code, 4 runs (158 to 166 atoms): 982 to 5,991 s each on 16 vCPUs (AMD EPYC, Intel Xeon).", "r²SCAN+rVV10 force constants by finite differences in our DFT code (8 atoms): 106 s on 8 vCPUs (AMD EPYC).", "search for the lowest product with the learned potential PET-MAD and D3(BJ) (166 atoms): 622 s on 16 vCPUs (AMD EPYC).", "ωB97M-V single point in our DFT code, with a search for lower electronic states (166 atoms): 132 s on one H100.", "single points of a molecule or a capped cluster in HSE06-D3(BJ), ωB97M-V, r²SCAN+rVV10, in a triple-zeta basis, in our DFT code, 2 runs (8 to 21 atoms): 7 to 51 s each on 8 vCPUs (AMD EPYC, Intel Xeon).", "single points of a molecule or a capped cluster in HSE06-D3(BJ), ωB97M-V, r²SCAN+rVV10, in a triple-zeta basis, in our DFT code, 3 runs (29 atoms): 30 to 54 s each on 16 vCPUs (AMD EPYC, Intel Xeon)."]}